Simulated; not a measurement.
{"formula": "FeAl2O4", "space_group": "I4_1/amd", "property": "magnetic ground state among collinear orders", "method": {"name": "r²SCAN+U (U = 2.5 eV on Fe)", "program": "dft", "known_error": "On oxides and halides with a U in our tests, it told rightly whether a magnet has a net moment or is an antiferromagnet in 158 of 184, missed measured ordered moments by 0.3 μB on average, and gave an order to 10 of 11 that really have none."}, "notes": ["The moments are spins alone, and a site's is that within a sphere whose radius is about 0.4 of its atom's shortest bond.", "In our tests on oxides, the gap in r²SCAN with a U missed measured ones by 0.5 eV on average, and was about as often too wide as too narrow.", "With a U, an order of the d orbitals can distort a crystal far more than it really does."], "caution": "Some of these results are doubtful; see the notes after them.", "values": {"magnetic_order": "antiferromagnetic", "kind_of_order_is_decided_in_this_method": true, "net_moment_μB_per_formula_unit": 0.0, "site_moments_μB": {"Fe": [3.32, -3.32], "O": [0.04, -0.04]}, "list_of_orders": [{"order": "the ground state's order (spins opposed in all of the Fe–Fe pairs at 3.53 Å and none at 5.72 Å)", "energy_meV_per_magnetic_atom": -14.9}, {"order": "spins opposed in 3/4 of the Fe–Fe pairs at 3.53 Å and half at 5.72 Å", "energy_meV_per_magnetic_atom": -13.0}, {"order": "spins opposed in half of the Fe–Fe pairs at 3.53 Å and all at 5.72 Å", "energy_meV_per_magnetic_atom": -10.0}, {"order": "spins opposed in half of the Fe–Fe pairs at 3.53 Å and none at 5.72 Å", "energy_meV_per_magnetic_atom": -9.5}, {"order": "parallel spins", "energy_meV_per_magnetic_atom": 0}]}, "structure": {"origin_choice": 2, "cell": {"a": 5.715, "c": 8.294}, "sites": [["Fe", "4a", 0, 0.75, 0.125], ["Al", "8d", 0, 0, 0.5], ["O", "16h", 0, 0.0284, 0.2682]], "relaxed_in": "r²SCAN+U (U = 2.5 eV on Fe)", "starting_structure": "a calculated one from the Materials Project"}, "measured": ["Measurements find no magnetic order, down to 4 K, by polarised neutron scattering, on a polycrystal (with only short-range spin correlations; Nair et al., arXiv:1405.4694, 2014)."], "ground_state": {"method": "r²SCAN+U", "program": "dft", "energy_above_hull_meV_per_atom": 0}, "notes_on_the_results": {"notes": ["By their coarse meshes of k-points, the list's energies can be several meV off.", "The crystal's relaxation began in space group Fd-3m with 14 atoms in the primitive cell, and didn't keep that symmetry.", "The lowest calculated mixture of competing phases rests on the fitted energy of Fe, with which that metal's compounds are usually off by 0.1 eV for each of its atoms, and seldom by over 0.3. Alloys and other metal-rich compounds of Fe are left out in r²SCAN+U, and one of them might lower the mixture.", "Spins are opposed in all of the Fe–Fe pairs at 3.53 Å. The spins form alternating (001) layers, 2.1 Å apart. In the usual cubic axes of the undistorted crystal, they are (100) layers.", "This is the lowest state found from seven collinear starts. The list's distances and energies, per Fe, are from rougher runs with fewer k-points, on the structure relaxed from parallel spins. With the two compared states relaxed and with the full k-points, this state lies 15.1 meV per Fe below parallel spins. The list leaves out further states, from −5.7 up.", "The electrons with a U may settle in several states, and this is the lowest that a search found in this cell. The orbitals with a U have less symmetry than the starting structure, and the atoms were free to follow. A run that starts from free atoms' orbitals, with high parallel spins, ends instead in a metal. Before DFT's relaxation, which may have begun from a structure that a learned potential had relaxed, that lies 106 meV per atom above the lowest state that a search of the orbitals finds."]}}